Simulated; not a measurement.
{"formula": "HfFeRuAl", "space_group": "F-43m", "property": "a calculation that gave no result", "of": {"calculation": "magnetocrystalline anisotropy", "settings": {"functional": "r2SCAN", "self-consistent": false}}, "method": {"name": "magnetocrystalline anisotropy, for the crystal as relaxed in r²SCAN", "program": "dft"}, "notes": ["The remaining notes are on the crystal's structure and ground state.", "r²SCAN puts the magnetic metals Cr, Fe and Co too low in energy beside many of their compounds, so one that has been made can seem unstable, most of all where that element is among its competing phases.", "r²SCAN can give a metal moments that are too large, or that the real one lacks, and can choose the wrong order."], "caution": "The crystal's structure or ground state is in some doubt; see the notes after the results.", "structure": {"cell": {"a": 6.178}, "sites": [["Hf", "4a", 0, 0, 0], ["Fe", "4c", 0.25, 0.25, 0.25], ["Ru", "4d", 0.75, 0.75, 0.75], ["Al", "4b", 0.5, 0.5, 0.5]], "relaxed_in": "r²SCAN", "starting_structure": "a calculated one from the Open Quantum Materials Database"}, "ground_state": {"method": "r²SCAN", "program": "dft", "energy_above_hull_meV_per_atom": 116, "magnetic_order": "antiferromagnetic"}, "notes_on_the_results": {"notes": ["The anisotropy is not settled, since the spins' response to spin–orbit coupling comes out unstable. An unstable response may be the method's fault, or the calculated collinear order may be no minimum.", "The remaining notes are on the crystal's structure and ground state.", "A non-collinear magnetic order, of which none was calculated, is likely to be lower.", "In its magnetic order, a distortion strains the crystal by up to 2.8%, which is averaged out in the structure that is given."]}, "run_times": {"this_calculation": ["r²SCAN single point with force-theorem magnetic anisotropy, stopped by an error, 3 runs (16 atoms, 6×6×6 k-mesh, spin-polarised): 89 s to 3.5 min each on 16 vCPUs (AMD EPYC), summing to 6.9 min."]}}